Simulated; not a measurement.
{"formula": "Ni3RhSe6", "space_group": "R3", "property": "electric field gradients and quadrupole couplings", "method": {"name": "r²SCAN", "program": "our DFT code", "known_error": "In our tests on 74 crystals, none a known magnet or with a U, 83 quadrupole couplings lay typically 10% from the measured ones, but small ones can be far off, and in four salts with nearly degenerate d orbitals Fe's Mössbauer splittings were mostly 1.6 to 3 times too large."}, "notes": ["The gradients are for atoms at rest. Vzz is the tensor's principal value of largest size. A coupling is the size of eQVzz/h, for the isotope's tabulated quadrupole moment Q (Stone, IAEA, INDC(NDS)-0833, 2021). A site's number counts its element's sites in the structure's order.", "The gradients are those of the magnetic state, whose order, uneven filling of the orbitals or slight distortion can give a site a gradient or an asymmetry that the structure's symmetry forbids. Where it makes a site's atoms differ, the largest is given. An NQR line leaves out the hyperfine field of that order, which would split it.", "The remaining notes are on the crystal's structure and ground state.", "Without a U, r²SCAN can turn an insulating sulfide or selenide with moments into a metal, as r²SCAN did GaV₄S₈ in our tests, though most such metals had no gap in HSE06 either.", "r²SCAN can give a metal moments that are too large, or that the real one lacks, and can choose the wrong order."], "caution": "Some of these results are doubtful; see the notes after them.", "structure": {"cell": {"a": 6.196, "c": 16.139}, "sites": [["Ni", "3a", 0, 0, 0], ["Ni", "3a", 0, 0, 0.1962], ["Ni", "3a", 0, 0, 0.5009], ["Rh", "3a", 0, 0, 0.697], ["Se", "9b", 0.0052, 0.6957, 0.5962], ["Se", "9b", 0.0091, 0.3088, 0.0984]], "relaxed_in": "r²SCAN", "starting_structure": "a calculated one from the Alexandria database"}, "values": {"sites": {"Ni1": {"Vzz_1e21_V_per_m2": 0.66, "asymmetry": 0.0, "Vzz_axis": "along c", "isotope": "61Ni", "quadrupole_coupling_size_MHz": 2.57, "highest_NQR_line_MHz": 1.29}, "Ni2": {"Vzz_1e21_V_per_m2": 0.31, "asymmetry": 0.0, "Vzz_axis": "along c", "isotope": "61Ni", "quadrupole_coupling_size_MHz": 1.2, "highest_NQR_line_MHz": 0.599}, "Ni3": {"Vzz_1e21_V_per_m2": -0.22, "asymmetry": 0.0, "Vzz_axis": "along c", "isotope": "61Ni", "quadrupole_coupling_size_MHz": 0.869, "highest_NQR_line_MHz": 0.435}, "Rh": {"Vzz_1e21_V_per_m2": 0.19, "asymmetry": 0.0}, "Se1": {"Vzz_1e21_V_per_m2": -16.0, "asymmetry": 0.16}, "Se2": {"Vzz_1e21_V_per_m2": -15.0, "asymmetry": 0.3}}}, "ground_state": {"method": "r²SCAN", "program": "our DFT code", "energy_above_hull_meV_per_atom": 62, "magnetic_order": "antiferromagnetic"}, "notes_on_the_results": {"notes": ["By Löwdin's projections, Ni1's d orbitals hold 8.69 electrons, and dxy + dx²−y² − (dxz + dyz)/2 − dz² is 0.00, with z along the axis of Vzz; Ni2's d orbitals hold 8.67 electrons, and dxy + dx²−y² − (dxz + dyz)/2 − dz² is −0.02, with z along the axis of Vzz; Ni3's d orbitals hold 8.73 electrons, and dxy + dx²−y² − (dxz + dyz)/2 − dz² is −0.03, with z along the axis of Vzz. These counts move charge from anions to cations, so they compare only between sites with like neighbours, and to about 0.03 electron. A positive imbalance makes Vzz more positive, but uneven p orbitals, which aren't counted, often outweigh it.", "The gradient at Ni1, Ni2 and Ni3 is less sure than the known error says. In our repeats of gradients over 0.3 × 10²¹ V/m² that passed our other checks, our DFT code's and VASP's sizes differed by over a quarter at 17 of 48 sites of Ni and 12 of 44 of Ir, against 4% of all others.", "At Rh, Se1 and Se2, a coarser mesh of k-points may change the gradient by up to a quarter, or by 0.04 × 10²¹ V/m² where it is small."]}, "run_times": {"this_property": ["Our DFT code, r²SCAN single point with electric field gradients, 2 runs (20 atoms, spin-polarised): 2.6 min (256 k-points) and 3.2 min (578 k-points) on 16 vCPUs (AMD EPYC).", "Our DFT code, r²SCAN single point (20 atoms, 256 k-points, spin-polarised): 2.5 min on 16 vCPUs (AMD EPYC).", "Together these used 2.2 vCPU-hours."]}}